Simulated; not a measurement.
{"formula": "Tl2HfI2Br4", "space_group": "C2/m", "property": "Bader charges", "method": {"name": "r²SCAN+rVV10, with Bader's analysis of the density", "program": "our DFT code", "known_error": "In our tests on over 100 crystals, our DFT code's and VASP's mean charges of an element differed by 0.01 e in the median, and by about 0.3 e at most, in perchlorates, where our DFT code's match a calculation with all the electrons."}, "notes": ["A Bader charge is not an oxidation state: in a salt it's usually smaller, and in an alloy it also counts how the atoms share the space.", "Our own script averages the atoms' charges, and gives any maximum of the density on a bond between two like atoms of a non-metal or metalloid to those atoms.", "The values leave out spin–orbit coupling.", "The remaining notes are on the crystal's structure and ground state.", "The gap of a halide in r²SCAN+rVV10 is typically 25 to 35% too narrow, by our tests.", "With spin–orbit coupling a gap in r²SCAN+rVV10 is usually too narrow, so it needn't be nearer the real one than the gap without."], "structure": {"cell": {"a": 13.527, "b": 7.357, "c": 7.436, "beta": 123.75}, "sites": [["Tl", "4i", 0.2469, 0, 0.7918], ["Hf", "2a", 0, 0, 0], ["I", "4i", 0.25, 0, 0.3213], ["Br", "8j", 0.0311, 0.2478, 0.7875]], "relaxed_in": "r²SCAN+rVV10", "starting_structure": "a calculated one from the Alexandria database"}, "values": {"mean_charges_e": {"Tl": 0.71, "Hf": 2.24, "I": -0.56, "Br": -0.64}, "mean_basin_volumes_Å3": {"Tl": 32.6, "Hf": 12.8, "I": 43.8, "Br": 35.5}}, "ground_state": {"method": "r²SCAN+rVV10", "program": "our DFT code", "energy_above_hull_meV_per_atom": 9, "magnetic_order": "none"}, "run_times": {"this_property": ["Our DFT code, r²SCAN+rVV10 single point with Bader charges (9 atoms, 5×5×5 k-mesh): 45 s on 4 vCPUs (Intel Xeon)."]}}